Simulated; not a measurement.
{"formula": "Ti6Mo2Zn", "space_group": "C2/m", "property": "electric field gradients and quadrupole couplings", "method": {"name": "r²SCAN", "program": "dft", "known_error": "In our tests on 74 crystals, none a known magnet or with a U, 83 quadrupole couplings lay typically 10% from the measured ones, but small ones can be far off, and in four salts with nearly degenerate d orbitals Fe's Mössbauer splittings were mostly 1.6 to 3 times too large."}, "notes": ["The gradients are for atoms at rest. Vzz is the tensor's principal value of largest size. A coupling is the size of eQVzz/h, for the isotope's tabulated quadrupole moment Q (Stone, IAEA, INDC(NDS)-0833, 2021). A site's number counts its element's sites in the structure's order.", "The gradients are those of the magnetic state, whose order, uneven filling of the orbitals or slight distortion can give a site a gradient or an asymmetry that the structure's symmetry forbids. Where it makes a site's atoms differ, the largest is given. An NQR line leaves out the hyperfine field of that order, which would split it.", "The remaining notes are on the crystal's structure and ground state.", "r²SCAN can give a metal moments that are too large, or that the real one lacks, and can choose the wrong order."], "caution": "Some of these results are doubtful; see the notes after them.", "structure": {"cell": {"a": 9.77, "b": 4.431, "c": 8.342, "beta": 125.5}, "sites": [["Ti", "4i", 0.0149, 0, 0.34], ["Ti", "4i", 0.3262, 0, 0.1148], ["Ti", "4i", 0.3236, 0, 0.7611], ["Mo", "4i", 0.3451, 0, 0.4505], ["Zn", "2a", 0, 0, 0]], "relaxed_in": "r²SCAN", "starting_structure": "a calculated one from the Alexandria database"}, "values": {"sites": {"Ti1": {"Vzz_1e21_V_per_m2": -0.91, "asymmetry": 0.54, "isotope": "49Ti", "quadrupole_coupling_size_MHz": 5.43, "highest_NQR_line_MHz": 1.13}, "Ti2": {"Vzz_1e21_V_per_m2": -2.39, "asymmetry": 0.52, "isotope": "49Ti", "quadrupole_coupling_size_MHz": 14.3, "highest_NQR_line_MHz": 2.97}, "Ti3": {"Vzz_1e21_V_per_m2": -1.3, "asymmetry": 0.97, "isotope": "49Ti", "quadrupole_coupling_size_MHz": 7.76, "highest_NQR_line_MHz": 1.5}, "Mo": {"Vzz_1e21_V_per_m2": 4.43, "asymmetry": 0.95, "isotope": "95Mo", "quadrupole_coupling_size_MHz": 2.35, "highest_NQR_line_MHz": 0.628}, "Zn": {"Vzz_1e21_V_per_m2": 1.15, "asymmetry": 0.81, "Vzz_axis": "at 45° to its shortest bond (to Ti)", "isotope": "67Zn", "quadrupole_coupling_size_MHz": 3.38, "highest_NQR_line_MHz": 0.923}}}, "ground_state": {"method": "r²SCAN", "program": "dft", "energy_above_hull_meV_per_atom": 27, "magnetic_order": "ferromagnetic"}, "notes_on_the_results": {"notes": ["At Ti1, Ti2, Ti3 and Mo, a coarser mesh of k-points may change the gradient by up to a quarter, or by 0.04 × 10²¹ V/m² where it is small.", "Where the asymmetry is near 1, Vzz's sign and axis say little."]}, "run_times": {"this_property": ["r²SCAN single point with electric field gradients, 2 runs (9 atoms, spin-polarised): 1.8 min (1,372 k-points) and 3.3 min (3,000 k-points) on 16 vCPUs (AMD EPYC)."]}}